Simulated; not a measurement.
{"formula": "Eu(CH3ON)2(HCO2)3", "space_group": "C2", "property": "Mössbauer parameters", "of": {"nucleus": "151Eu"}, "method": {"name": "r²SCAN", "program": "dft", "known_error": "In our tests its isomer shifts missed 26 measured ones by 1.3 mm/s on average, of a range of 14."}, "notes": ["The parameters are for atoms at rest. Velocities are for the γ ray of 21.54 keV. The coupling is eQVzz, for the ground level's tabulated quadrupole moment Q of +903 mb (Stone, IAEA, INDC(NDS)-0833, 2021).", "The isomer shift is against EuF₃, from the density at the nucleus by a straight line that is fitted to the measured shifts of 26 sites. It spreads the shifts of Eu(II) about half as widely again as they are measured. For Eu(III) it has held only in oxides and a fluoride. Beside Cl and Br, r²SCAN left that ion partly divalent, and its shift 4 mm/s too low. We haven't compared this nucleus's calculated couplings with measured ones.", "Spin–orbit coupling is left out, which can move the gradients at and beside Eu. In our tests it moved some heavy elements' by next to nothing, and Bi's in Bi₂Se₃ by over half.", "The gradients are those of the magnetic state, whose order, uneven filling of the orbitals or slight distortion can give a site a gradient or an asymmetry that the structure's symmetry forbids.", "The remaining notes are on the crystal's structure and ground state.", "r²SCAN puts Eu's filled 4f levels too high, which narrows the gap of a compound of divalent Eu or closes it, and its volume can be 5% too small. It also binds trivalent Eu too weakly, by about 0.6 eV for each Eu atom beyond its usual error, in our test against measurement.", "Beside the open 4f shell of trivalent Ce, Eu or Yb, the gap in r²SCAN usually opens at the 4f levels, and was 4 to 8 times too narrow in our tests on five oxides.", "r²SCAN can choose the wrong magnetic order, or give one to a crystal that really has none."], "caution": "The crystal's structure or ground state is in some doubt; see the notes after the results.", "values": {"sites": {"Eu": {"isomer_shift_mm_per_s": 0.8, "quadrupole_coupling_mm_per_s": null}}}, "structure": {"cell": {"a": 11.521, "b": 7.176, "c": 6.582, "beta": 108.89}, "sites": [["N", "4c", 0.1499, 0, 0.9699], ["H", "2a", 0, 0.5902, 0], ["H", "4c", 0.0132, 0.9682, 0.6871], ["H", "4c", 0.123, 0.1345, 0.9692], ["H", "4c", 0.1941, 0.1663, 0.3824], ["H", "4c", 0.2172, 0.9455, 0.0975], ["Eu", "2b", 0, 0.5179, 0.5], ["C", "2a", 0, 0.4378, 0], ["C", "4c", 0.0892, 0.8959, 0.8057], ["C", "4c", 0.2435, 0.2309, 0.5386], ["O", "4c", 0.0052, 0.3554, 0.8338], ["O", "4c", 0.1129, 0.7297, 0.7813], ["O", "4c", 0.1453, 0.6953, 0.3754], ["O", "4c", 0.182, 0.3367, 0.6182]], "relaxed_in": "r²SCAN", "starting_structure": "a measured one from the Crystallography Open Database"}, "ground_state": {"method": "r²SCAN", "program": "dft", "energy_above_hull_meV_per_atom": 128, "magnetic_order": "ferromagnetic", "kind_of_order_is_decided_in_this_method": false}, "notes_on_the_results": {"notes": ["At Eu the calculation gives a quadrupole coupling eQVzz of +9.08 mm/s, from Vzz = +7.23 along b and η = 0.14, with Vzz in 10²¹ V/m².", "No quadrupole coupling is given as a value, since the f shell isn't half full, and this calculation can't be relied on for which of its orbitals are filled.", "No hyperfine field is given, since in our tests at Eu and Gd its contact part was 3 to 8 times the whole measured field.", "The remaining notes are on the crystal's structure and ground state.", "Its Eu has a moment of about 6 μB, which marks it as trivalent, or nearly so. The real trivalent ion has no moment in its ground state, since its orbital moment, which is left out here, cancels its spin. r²SCAN also puts its one empty majority-spin 4f level at or just above the Fermi level, which closes any real gap or makes it far too narrow.", "The magnetic order is undecided, since the lowest states are too close to rank with confidence.", "The gap depends on the order: in r²SCAN and on the same k-points, another state, with opposed spins and no net moment, has a gap that is 0.06 eV wider."]}, "run_times": {"this_property": ["r²SCAN single point with electric field gradients (25 atoms, 160 k-points, spin-polarised): 62 s on 16 vCPUs (Intel Xeon)."]}}